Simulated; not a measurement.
{"formula": "NiAu2(NH3)2(CN)4", "space_group": "C2/c", "property": "band gap and magnetic moments under pressure", "method": {"name": "r²SCAN+rVV10, from cells of slightly less and more volume with the shape and atoms relaxed, at 0 K", "program": "dft", "known_error": "In our tests of r²SCAN on nine mostly stiff crystals without moments, the gap's dE/d ln V was on average 1.0 eV from the measured one and its dE/dP 7 meV per GPa, though a soft crystal's error per GPa can be many times that, and those tests say nothing of a magnet's slopes."}, "notes": ["The slopes leave out spin–orbit coupling, which can change them.", "The remaining notes are on the crystal's structure and ground state.", "Without a U, the gap in r²SCAN+rVV10 of a compound with moments on an open d shell can be several times too narrow.", "With spin–orbit coupling a gap in r²SCAN+rVV10 is usually too narrow, so it needn't be nearer the real one than the gap without.", "r²SCAN+rVV10 can choose the wrong magnetic order, or give one to a crystal that really has none."], "caution": "The crystal's structure or ground state is in some doubt; see the notes after the results.", "structure": {"cell": {"a": 17.546, "b": 10.155, "c": 6.017, "beta": 109.64}, "sites": [["Ni", "4c", 0.25, 0.25, 0], ["Au", "4a", 0, 0, 0], ["Au", "4e", 0, 0.289, 0.25], ["C", "8f", 0.0995, 0.2934, 0.5281], ["C", "8f", 0.1085, 0.0756, 0.0521], ["N", "8f", 0.1587, 0.2931, 0.6901], ["N", "8f", 0.1706, 0.1228, 0.0714], ["N", "8f", 0.2081, 0.3931, 0.1793], ["H", "8f", 0.1519, 0.4256, 0.0838], ["H", "8f", 0.2038, 0.353, 0.3294], ["H", "8f", 0.2447, 0.4733, 0.2281]], "relaxed_in": "r²SCAN+rVV10", "starting_structure": "a measured one from the Crystallography Open Database"}, "values": {"gap_slope_with_pressure_meV_per_GPa": -446, "gap_slope_with_log_volume_eV": 7.21, "least_direct_gap_slope_with_log_volume_eV": 7.21, "log_moment_slope_with_log_volume": 0.0, "hydrostatic_bulk_modulus_GPa": 16.2}, "ground_state": {"method": "r²SCAN+rVV10", "program": "dft", "energy_above_hull_meV_per_atom": 177, "band_gap_eV": 1.65, "band_gap_with_spin_orbit_eV": 1.51, "magnetic_order": "antiferromagnetic", "kind_of_order_is_decided_in_this_method": false}, "notes_on_the_results": {"notes": ["With 2% less and more volume (steps of 0.02 in ln V), and the shape and atoms relaxed, in the same magnetic order, the pressure changes by +0.35 and −0.30 GPa, which is a bulk modulus of 16.2 GPa. Each 1% of volume changes a by 0.03%, b by 0.48% and c by 0.64%, and the angles too.", "The r²SCAN+rVV10 gap changes by −147 meV when squeezed and by +141 meV when stretched, so dE/d ln V is 7.21 eV and dE/dP is −446.3 meV per GPa.", "The gap stays direct, so the least direct gap has nearly the same slope.", "The integral of the spin density's size, which is 0.12 μB per atom, changes by −0.01% when squeezed and by +0.01% when stretched, so d ln m/d ln V is 0.00.", "The remaining notes are on the crystal's structure and ground state.", "Its volume ends 5% smaller than in the measured structure from which it began.", "The magnetic order is undecided, since the lowest states are too close to rank with confidence.", "The gap depends on the order: in r²SCAN+rVV10 and on the same k-points, another state, with a net moment of 2.0 μB per formula unit, has a gap that is 0.06 eV narrower."]}, "run_times": {"this_property": ["r²SCAN+rVV10 relaxation in a fixed cell, 9 runs (38 atoms, 75 k-points, spin-polarised): from 61 s (3 steps) to 2.1 min (7 steps) on 16 vCPUs (AMD EPYC), summing to 13 min.", "r²SCAN+rVV10 single point with band energies, 3 runs (38 atoms, 75 k-points, bands at 80 k-points, spin-polarised): 55 to 57 s each on 16 vCPUs (AMD EPYC), summing to 2.8 min.", "Together these used 4.1 vCPU-hours."]}}